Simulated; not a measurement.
{"material": "amorphous SiO₂/largely crystalline HfO₂ with an oxide layer of 75% Ga and 25% W", "family": "dipole layers between amorphous silica and largely crystalline hafnia", "design": {"dopant": "W", "codopant": "Ga", "share": 75}, "added_cations_1e14_per_cm2": {"Ga": 5.44, "W": 1.81}, "method": "Learned potentials made this structure. NEP89 quenched the two films, and PET-MAD relaxed them, and then, with every mass set to 25 u, melted the middle of the stack at 5000 K, held it at 3200 K for 4.5 ps, cooled it to 1400 K in 9 ps and then to 100 K, and relaxed it. r²SCAN at 500 eV (PAW, Γ point, dipole correction) then relaxed it for up to 12 steps, towards 0.12 eV/Å. Atoms tagged 0 stayed where the potentials put them, and those tagged 2 moved as one body. The undoped stacks' and crystalline oxides' values were calculated beforehand in the DFT code, with the same PAW files. A threshold shift is the vacuum step of a blank, which is the same stack with a layer of HfO₂, less this stack's.", "check_against_measurements": "This method missed its check: for six elements, differences between mean shifts were 0.32 V off, where 0.25 was allowed and predicting no change gives 0.44. That supports a large change's direction, and not its size. The other quantities are unchecked. No measured shift was compared for Ga. No measured shift was compared for W.", "limits": "There is no silicon channel, gate metal or fixed charge, and the layer was put at the interface by hand. The potentials have no explicit long-range electrostatics. PET-MAD's energies favour large dipoles more than r²SCAN's do, so it probably exaggerates differences between layers. The slab's free faces can set its gap. The melt's height is fixed by an assumed volume for each oxide, which the added thickness mostly repeats.", "note": "This is one small glass. Its step scatters from glass to glass by 0.6 to 1.2 V, depending on the layer, so only the mean of many is a prediction. A state's shares are as the DFT code divides it among the atoms, and another division would give other shares.", "zero_of_the_shifts": "The blank only adds HfO₂ to HfO₂, which should shift nothing, yet its vacuum step lies 0.26 ± 0.05 V from that of the stack with no layer, for an unknown cause. So the zero of these shifts is unsure by about that much, and those from the blank were mostly more negative than the measured ones.", "threshold_shift_of_all_cells_V": {"mean": 0.185, "standard_error": 0.071, "cells": 127, "mean_from_the_stack_with_no_layer": 0.453}, "r2SCAN": {"vacuum_step_hafnia_less_silica_eV": -2.093, "slab_gap_eV": 3.041, "highest_filled_state_shares": {"Si": 0.0, "O": 0.94, "Hf": 0.03, "Ga": 0.03, "W": 0.0}, "lowest_empty_state_shares": {"Si": 0.0, "O": 0.42, "Hf": 0.09, "Ga": 0.01, "W": 0.47}, "threshold_shift_V": 0.477, "largest_force_left_eV_per_angstrom": 0.091, "dopants": {"Ga": {"effective_coordination_number": 4.28, "oxygen_bond_angstrom": 1.884, "share_of_its_oxygens_on_Si": 0.04, "share_of_its_oxygens_on_Hf": 0.92}, "W": {"effective_coordination_number": 5.17, "oxygen_bond_angstrom": 1.884, "share_of_its_oxygens_on_Si": 0.0, "share_of_its_oxygens_on_Hf": 0.92}}, "Si_O_Si_bridges": 47, "oxygens_on_one_Si": 2, "O_O_bonds": 0}, "structure_from_the_learned_potentials": {"cell_angstrom": [10.5, 10.5, 29.0], "elements": "Si O Si O O O O O O Si O O O O Si Si O Si O Si O O O O Si O Si Si O O Si O O Si Si Si O O O Si O Si O O O Si Si Si Si O O O O O O O O O O O Si Si O O Si O O Si O O O O Hf O O O O O O O O O O O Hf Hf Hf O Hf O O O O O Hf Hf O O Hf O Hf O O O Hf O O O O Hf Hf O O Hf O O O O Hf Hf O O Hf Hf O O Hf O O Hf O O O Hf Hf O O O Hf O Hf O Hf O O Ga Ga W O W O O Ga O O O O O O O O O O Ga O Ga Ga", "tags": "11101010110010101110000110000110000010011010110111100110111000100001110011112122211211121222111221212222121122212221211121121112211112211221222211111111111111111111111", "positions_angstrom": [[5.073, 9.59, 11.449], [10.473, 0.784, 10.153], [2.352, 8.638, 11.398], [9.895, 1.526, 6.12], [5.946, 2.897, 12.256], [2.95, 8.216, 5.398], [10.009, 2.757, 15.27], [3.954, 6.67, 8.822], [8.511, 3.109, 12.734], [0.092, 0.295, 11.702], [7.539, 0.433, 5.351], [5.524, 9.154, 5.323], [1.591, 7.207, 11.585], [8.316, 4.594, 7.763], [7.908, 9.421, 11.438], [4.426, 3.384, 8.646], [3.321, 2.299, 12.476], [7.225, 4.565, 8.95], [1.743, 2.594, 10.448], [0.412, 2.685, 6.663], [1.203, 8.597, 7.309], [1.874, 0.763, 8.287], [1.94, 2.366, 6.246], [7.377, 6.049, 9.619], [8.15, 6.285, 11.038], [10.326, 4.081, 6.098], [7.068, 9.426, 5.793], [8.041, 10.284, 8.392], [0.317, 2.795, 8.292], [5.272, 8.723, 10.068], [1.764, 2.627, 12.084], [9.375, 7.399, 7.343], [2.1, 6.208, 6.892], [9.219, 7.242, 5.726], [4.06, 9.236, 6.052], [2.875, 1.327, 7.097], [9.696, 5.224, 14.79], [3.12, 4.274, 8.317], [8.546, 5.795, 5.401], [7.33, 3.664, 11.812], [6.494, 9.585, 12.228], [1.636, 7.568, 6.119], [8.153, 7.836, 11.426], [5.764, 4.244, 8.292], [7.523, 3.511, 10.179], [4.654, 2.21, 11.554], [8.265, 1.59, 6.228], [4.089, 8.275, 9.056], [0.541, 6.702, 10.43], [4.467, 3.046, 10.199], [7.732, 10.068, 9.948], [0.289, 7.352, 5.193], [3.415, 0.221, 6.053], [9.746, 5.889, 10.956], [2.735, 8.787, 9.813], [9.588, 9.929, 8.057], [7.356, 5.306, 12.077], [4.796, 0.65, 11.145], [9.157, 10.186, 12.146], [7.849, 1.303, 7.807], [10.303, 8.498, 8.106], [2.657, 5.803, 8.367], [1.408, 5.844, 9.387], [7.112, 9.356, 7.425], [8.732, 4.411, 6.219], [4.313, 8.902, 7.603], [8.168, 8.371, 5.191], [0.982, 1.724, 9.302], [1.279, 9.719, 11.863], [10.475, 8.028, 9.643], [4.19, 2.051, 7.743], [7.878, 3.098, 5.727], [2.878, 0.693, 15.927], [4.226, 2.993, 19.604], [6.564, 8.59, 18.542], [2.903, 6.554, 17.651], [0.738, 4.247, 23.808], [4.291, 0.577, 20.206], [4.24, 4.247, 23.808], [0.739, 9.496, 23.808], [9.491, 1.838, 21.798], [2.918, 9.007, 15.653], [0.663, 1.523, 12.589], [7.74, 9.495, 23.807], [9.564, 2.028, 19.684], [9.131, 6.713, 16.102], [5.844, 7.225, 19.672], [4.241, 9.496, 23.808], [2.555, 6.998, 19.65], [5.99, 9.813, 21.988], [5.988, 1.84, 21.799], [9.491, 9.812, 21.987], [4.737, 1.0, 15.451], [4.138, 8.346, 19.702], [0.248, 9.176, 17.536], [2.489, 8.345, 23.379], [4.236, 7.055, 23.746], [2.031, 2.383, 15.37], [9.491, 3.096, 23.381], [7.466, 7.208, 15.181], [4.24, 5.68, 22.278], [7.742, 4.246, 23.809], [7.742, 7.054, 23.748], [4.241, 1.806, 23.755], [7.88, 9.975, 18.292], [2.49, 4.565, 21.99], [2.107, 6.04, 14.736], [0.836, 0.088, 16.255], [9.491, 4.56, 21.986], [5.99, 3.095, 23.381], [9.491, 8.345, 23.379], [7.785, 0.564, 20.097], [0.74, 7.054, 23.752], [4.242, 0.434, 22.282], [2.484, 7.091, 21.794], [4.243, 5.864, 20.147], [0.741, 1.805, 23.754], [0.942, 2.561, 18.051], [4.272, 4.557, 18.263], [1.089, 4.102, 14.807], [2.492, 1.843, 21.8], [7.753, 3.136, 20.031], [5.766, 2.395, 16.375], [2.49, 3.097, 23.383], [0.805, 0.845, 20.16], [4.513, 6.829, 15.614], [2.25, 2.289, 19.668], [5.991, 4.563, 21.99], [5.991, 7.089, 21.796], [6.076, 1.997, 19.665], [2.336, 4.477, 19.008], [0.69, 6.122, 20.095], [9.338, 3.684, 18.269], [7.741, 0.43, 22.281], [0.74, 5.682, 22.278], [6.444, 1.006, 17.861], [0.747, 7.635, 16.359], [7.74, 1.804, 23.75], [0.742, 0.433, 22.281], [7.746, 6.085, 19.985], [7.742, 5.68, 22.279], [9.493, 7.088, 21.796], [5.99, 8.346, 23.378], [2.491, 9.817, 21.991], [9.443, 0.831, 17.917], [9.439, 7.112, 19.831], [3.35, 9.919, 19.152], [0.471, 4.624, 18.509], [7.744, 5.55, 17.043], [2.756, 7.216, 15.91], [3.771, 8.899, 12.193], [2.984, 0.787, 17.945], [8.603, 3.667, 14.46], [6.165, 3.577, 18.204], [4.215, 3.663, 16.551], [0.507, 3.474, 20.196], [1.004, 4.782, 16.823], [7.079, 3.248, 15.309], [9.88, 6.199, 18.158], [1.804, 8.788, 18.917], [9.463, 8.842, 19.27], [5.515, 6.174, 17.987], [1.366, 3.972, 12.86], [6.237, 6.506, 16.264], [8.901, 8.805, 16.815], [0.064, 1.722, 16.629], [7.706, 4.578, 18.659]]}, "structure_after_r2SCAN": {"cell_angstrom": [10.5, 10.5, 29.0], "elements": "Si O Si O O O O O O Si O O O O Si Si O Si O Si O O O O Si O Si Si O O Si O O Si Si Si O O O Si O Si O O O Si Si Si Si O O O O O O O O O O O Si Si O O Si O O Si O O O O Hf O O O O O O O O O O O Hf Hf Hf O Hf O O O O O Hf Hf O O Hf O Hf O O O Hf O O O O Hf Hf O O Hf O O O O Hf Hf O O Hf Hf O O Hf O O Hf O O O Hf Hf O O O Hf O Hf O Hf O O Ga Ga W O W O O Ga O O O O O O O O O O Ga O Ga Ga", "tags": "11101010110010101110000110000110000010011010110111100110111000100001110011112122211211121222111221212222121122212221211121121112211112211221222211111111111111111111111", "positions_angstrom": [[5.085, 9.586, 11.43], [10.457, 0.818, 10.161], [2.353, 8.664, 11.38], [9.895, 1.526, 6.12], [6.021, 2.845, 12.228], [2.95, 8.216, 5.398], [10.192, 3.199, 15.121], [3.954, 6.67, 8.822], [8.638, 3.154, 12.615], [0.102, 0.338, 11.707], [7.539, 0.433, 5.351], [5.524, 9.154, 5.323], [1.58, 7.242, 11.582], [8.316, 4.594, 7.763], [7.917, 9.438, 11.444], [4.426, 3.384, 8.646], [3.371, 2.271, 12.474], [7.222, 4.579, 8.935], [1.815, 2.546, 10.409], [0.412, 2.685, 6.663], [1.203, 8.597, 7.309], [1.874, 0.763, 8.287], [1.94, 2.366, 6.246], [7.368, 6.059, 9.619], [8.151, 6.3, 11.028], [10.326, 4.081, 6.098], [7.068, 9.426, 5.793], [8.041, 10.284, 8.392], [0.317, 2.795, 8.292], [5.281, 8.702, 10.066], [1.827, 2.637, 12.032], [9.375, 7.399, 7.343], [2.1, 6.208, 6.892], [9.219, 7.242, 5.726], [4.06, 9.236, 6.052], [2.875, 1.327, 7.097], [9.932, 5.596, 14.469], [3.12, 4.274, 8.317], [8.546, 5.795, 5.401], [7.378, 3.656, 11.769], [6.496, 9.6, 12.228], [1.636, 7.568, 6.119], [8.146, 7.849, 11.429], [5.764, 4.244, 8.292], [7.531, 3.518, 10.144], [4.703, 2.194, 11.532], [8.265, 1.59, 6.228], [4.094, 8.272, 9.05], [0.542, 6.716, 10.426], [4.492, 3.061, 10.204], [7.734, 10.078, 9.954], [0.289, 7.352, 5.193], [3.415, 0.221, 6.053], [9.747, 5.904, 10.962], [2.743, 8.8, 9.802], [9.588, 9.929, 8.057], [7.372, 5.3, 12.069], [4.809, 0.64, 11.095], [9.174, 10.201, 12.156], [7.849, 1.303, 7.807], [10.303, 8.498, 8.106], [2.657, 5.803, 8.367], [1.413, 5.854, 9.393], [7.112, 9.356, 7.425], [8.732, 4.411, 6.219], [4.313, 8.902, 7.603], [8.168, 8.371, 5.191], [0.985, 1.719, 9.289], [1.294, 9.761, 11.848], [10.473, 8.04, 9.646], [4.19, 2.051, 7.743], [7.878, 3.098, 5.727], [3.117, 1.02, 15.627], [4.465, 3.42, 19.291], [6.771, 9.082, 18.333], [3.158, 6.967, 17.354], [0.953, 4.668, 23.531], [4.423, 1.02, 19.927], [4.455, 4.668, 23.531], [0.954, 9.917, 23.531], [9.706, 2.259, 21.522], [3.183, 9.372, 15.333], [0.706, 1.571, 12.582], [7.955, 9.916, 23.53], [9.821, 2.442, 19.405], [9.394, 7.108, 15.797], [6.073, 7.66, 19.391], [4.456, 9.917, 23.531], [2.78, 7.381, 19.374], [6.206, 10.234, 21.711], [6.203, 2.261, 21.522], [9.706, 10.234, 21.71], [4.956, 1.44, 15.178], [4.346, 8.753, 19.456], [0.468, 9.533, 17.261], [2.704, 8.766, 23.102], [4.452, 7.477, 23.469], [2.168, 2.718, 15.207], [9.706, 3.517, 23.104], [7.732, 7.589, 14.87], [4.455, 6.102, 22.001], [7.957, 4.668, 23.532], [7.957, 7.475, 23.472], [4.456, 2.227, 23.478], [8.117, 10.42, 18.0], [2.705, 4.986, 21.713], [2.345, 6.386, 14.45], [1.081, 0.424, 15.994], [9.706, 4.981, 21.709], [6.205, 3.517, 23.104], [9.706, 8.766, 23.102], [8.004, 0.983, 19.817], [0.955, 7.475, 23.475], [4.456, 0.855, 22.006], [2.699, 7.512, 21.517], [4.488, 6.283, 19.869], [0.956, 2.226, 23.477], [1.181, 2.965, 17.833], [4.499, 5.009, 17.961], [1.29, 4.486, 14.573], [2.707, 2.264, 21.523], [7.979, 3.559, 19.749], [5.972, 2.856, 16.081], [2.705, 3.519, 23.106], [1.044, 1.237, 19.891], [4.767, 7.171, 15.306], [2.516, 2.675, 19.409], [6.206, 4.984, 21.713], [6.206, 7.51, 21.519], [6.314, 2.432, 19.371], [2.575, 4.934, 18.754], [0.899, 6.531, 19.834], [9.582, 4.114, 18.036], [7.956, 0.852, 22.004], [0.955, 6.104, 22.001], [6.697, 1.47, 17.568], [1.004, 8.017, 16.059], [7.955, 2.225, 23.473], [0.957, 0.854, 22.004], [7.972, 6.507, 19.705], [7.957, 6.101, 22.002], [9.708, 7.51, 21.519], [6.205, 8.767, 23.101], [2.706, 10.238, 21.714], [9.709, 1.238, 17.647], [9.662, 7.532, 19.548], [3.545, 10.304, 18.877], [0.71, 5.038, 18.263], [8.007, 5.967, 16.769], [3.018, 7.581, 15.597], [3.773, 8.914, 12.18], [3.228, 1.145, 17.635], [8.818, 4.03, 14.208], [6.385, 4.029, 17.925], [4.424, 4.123, 16.251], [0.759, 3.882, 19.954], [1.234, 5.173, 16.575], [7.238, 3.797, 15.038], [10.136, 6.635, 17.88], [2.018, 9.152, 18.646], [9.673, 9.261, 19.007], [5.768, 6.625, 17.696], [1.489, 4.073, 12.661], [6.5, 6.872, 15.954], [9.122, 9.172, 16.554], [0.41, 2.106, 16.351], [7.94, 5.003, 18.376]]}, "run_times": ["melt and quench of 2 cells with the learned potential PET-MAD, 64 runs (167 atoms): 2,090 to 6,713 s each on 4 vCPUs (AMD EPYC, Intel Xeon).", "r²SCAN relaxation, 127 runs (167 atoms): 114 to 1,337 s each on 16 vCPUs (AMD EPYC, Intel Xeon).", "HSE06 single point, 4 runs (167 atoms): 432 to 1,443 s each on 16 vCPUs (AMD EPYC, Intel Xeon)."]}